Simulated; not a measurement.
{"formula": "Be", "space_group": "P6_3/mmc", "property": "the elastic constants, and the bulk, shear and Young's moduli", "method": {"name": "small strains, starting from the crystal as relaxed in LDA", "program": "our DFT code", "run_in": "LDA", "as_run": ["Our DFT code strained the relaxed crystal, in LDA."], "in_general": "The cell is strained slightly along each independent direction, its atoms are relaxed, and the elastic constants are read from the stresses, in the ground state's own method and magnetic order. The moduli are Hill's means for a dense polycrystal at 0 K. They say how a perfect crystal gives at first, and nothing of when it yields or breaks. Our DFT code, VASP or ABINIT gives the forces and stresses, and our own scripts fit the constants to them. Outside our DFT code they also relax the atoms, and they correct VASP's stress for its cutoff."}, "notes": ["Our DFT code strained the relaxed crystal, in LDA."], "values": {"bulk_modulus_in_GPa": 132, "shear_modulus_in_GPa": 168, "Young's_modulus_in_GPa": 353}, "structure": {"cell": {"a": 2.228, "c": 3.512}, "sites": [["Be", "2c", "1/3", "2/3", 0.25]], "relaxed_in": "LDA", "starting_structure": "a measured one from the Crystallography Open Database"}, "notes_on_the_results": {"notes": ["Elastic constants in GPa (atoms relaxed under strains of about 2%, x along a and y in the plane of a and b): C₁₁ = 334, C₁₂ = 31.3, C₁₃ = 12.3, C₃₃ = 408, C₄₄ = 175.", "A polycrystal, by Hill's mean: bulk modulus 132 GPa, shear modulus 168 GPa, Young's modulus 353 GPa, Poisson's ratio 0.05."]}, "run_times": {"this_calculation": ["Our DFT code, LDA relaxation in a fixed cell for the elastic constants, 2 runs (2 atoms, 29,808 k-points, 1 step): 2 s each on 4 vCPUs (AMD EPYC).", "Our DFT code, LDA relaxation in a fixed cell for the elastic constants, 2 runs (2 atoms, 29,808 k-points, 3 steps): 8 to 19 s each on 16 vCPUs (AMD EPYC).", "Together these used 7.5 vCPU-minutes."]}}